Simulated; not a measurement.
{"formula": "Rb3LiU2Se6", "space_group": "C2/m", "property": "plasma frequency and Fermi velocity", "method": {"name": "r²SCAN+rVV10", "program": "The DFT code and BoltzTraP2 26.3.1", "known_error": "In our tests on 28 metals, its plasma frequencies missed the measured ones by 13% in the median and were mostly too high, most of all in the magnets Fe and FeSn, at 1.7 and 2.6 times the measured."}, "notes": ["BoltzTraP2 interpolated the bands from 1288 irreducible k-points. The sums over the Fermi surface are at 300 K, without spin–orbit coupling. The plasma frequency is Drude's, unscreened. All electrons are taken to have one mean free path λ, which isn't calculated. Correlations that make electrons heavier are left out.", "In reality an actinide's 5f bands are much changed by spin–orbit coupling and by correlation, which are left out, so these figures are only a rough guide wherever those bands reach the Fermi level.", "These are the figures of the magnetic order that is given, and can change much with that order.", "The remaining notes are on the crystal's structure and ground state.", "A partly filled 5f shell has several states in r²SCAN, and a calculation can end in one that is up to 0.1 eV per atom above the lowest, with another gap and another ranking of the magnetic orders.", "The ground state's moments on uranium are the spins alone, without the orbital moments that spin–orbit coupling brings. The real moments on uranium, and their order, may be quite different, or they may vanish.", "r²SCAN puts the filled 5f levels of uranium too high and the empty ones too low, which can close a gap, and then makes its magnetic order unreliable.", "The ground state's two gaps alone don't show whether spin–orbit coupling has inverted the bands.", "r²SCAN+rVV10 can give a metal moments that are too large, or that the real one lacks, and can choose the wrong order."], "caution": "Some of these results are doubtful; see the notes after them.", "values": {"plasma_frequency_eV": 0.38, "rms_fermi_velocity_1e5_m_per_s": 1.06, "resistivity_times_mean_free_path_1e-16_ohm_m2": 393, "lowest_plasma_frequency_eV": 0.05, "highest_plasma_frequency_eV": 0.54, "resistivity_times_mean_free_path_along_best_axis_1e-16_ohm_m2": 197, "resistivity_times_mean_free_path_along_worst_axis_1e-16_ohm_m2": null, "spin_polarisation_of_current_percent": 100}, "structure": {"cell": {"a": 7.313, "b": 12.671, "c": 8.216, "beta": 107.06}, "sites": [["Rb", "2a", 0, 0, 0], ["Rb", "4g", 0, 0.3411, 0], ["Li", "2d", 0, 0.5, 0.5], ["U", "4h", 0, 0.1672, 0.5], ["Se", "4i", 0.2196, 0, 0.6927], ["Se", "8j", 0.2394, 0.326, 0.698]], "relaxed_in": "r²SCAN+rVV10", "starting_structure": "a calculated one from the Alexandria database"}, "ground_state": {"method": "r²SCAN+rVV10", "program": "dft", "energy_above_hull_meV_per_atom": 8, "magnetic_order": "ferromagnetic", "kind_of_order_is_decided_in_this_method": false}, "notes_on_the_results": {"notes": ["Those differ slightly, which adds to the error of any difference between the runs, and can by itself fail a check.", "The plasma frequency is 0.54 eV along a, 0.36 along b and 0.05 normal to the ab plane, with a root mean square of 0.38.", "The resistivity times λ is 197 × 10⁻¹⁶ Ω m² along a, 403 along b and 13000 normal to the ab plane, with a harmonic mean of 393. A product of over 999 isn't given as a value, since it is only rough, and the k-mesh's noise can make it far too low.", "The mean plasma frequency is 0.38 eV for the majority spin and 0.00 eV for the minority spin, which add in squares. In these sums the two spins have 0.15 and 0.00 states per eV and atom. With one relaxation time, the current's spin polarisation is 100%, in favour of the majority spin.", "A plasma frequency under 0.2 eV may be mostly the k-mesh's noise.", "In this method it has few carriers, whose number rests on a slight overlap of the bands, so these figures are only rough.", "The remaining notes are on the crystal's structure and ground state.", "The magnetic order is undecided, since the lowest states are too close to rank with confidence.", "The magnetic order is in doubt, since the runs that ranked the orders may have filled the orbitals differently.", "The ground state's bands, in r²SCAN+rVV10, touch or overlap only slightly, and that functional can close a real gap."]}, "run_times": {"this_property": ["r²SCAN+rVV10 single point with band energies, 5 runs (12 atoms, 240 k-points, spin-polarised): from 58 s (bands at 72 k-points) to 2.9 min (bands at 644 k-points) on 16 vCPUs, summing to 9.4 min.", "r²SCAN+rVV10 single point with band energies, 8 runs (12 atoms, 240 k-points, spin-polarised): from 2.0 min (bands at 185 k-points) to 6.9 min (bands at 644 k-points) on 16 vCPUs (Intel Xeon), summing to 30 min.", "BoltzTraP2, band interpolation and Boltzmann transport, 4 runs (12 atoms, 4 bands): from 2 s (72 irreducible k-points) to 7 s (1,288 irreducible k-points) on 4 vCPUs (Intel Xeon), summing to 14 s.", "Together these used 11 vCPU-hours."]}}